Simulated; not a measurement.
{"formula": "Cu2SnS3", "space_group": "Cc", "property": "relaxed structure and ground state", "method": {"name": "SCAN", "program": "VASP 6.6.1", "in_general": "The crystal is relaxed with density functional theory in VASP, a plane-wave PAW code, using SCAN, a meta-GGA functional, with spin. DFT starts from a learned potential's guess (PET-MAD or PET-OMat) where that lies near the starting structure, and from the starting structure too where the guess goes far. A few collinear magnetic orders are tried wherever a moment survives, and the relaxation keeps the starting symmetry unless such an order lowers it. All this is at 0 K, for perfectly ordered crystals, without zero-point energy, spin–orbit coupling, a Hubbard U or long-range dispersion forces. VASP gives the energies, forces and stresses, and our own optimiser moves the atoms and the cell, with the stress corrected for the finite cutoff."}, "values": {"volume_Å3_per_atom": 19.86, "density_g_per_cm3": 4.77, "formation_energy_eV_per_atom": -0.397, "band_gap_eV": 0.0, "magnetic_order": "none"}, "structure": {"cell": {"a": 6.628, "b": 11.483, "c": 6.649, "beta": 109.61}, "sites": [["Cu", "4a", 0, 0.0815, 0], ["Cu", "4a", 0.0077, 0.2476, 0.4976], ["Sn", "4a", 0.0198, 0.4067, 0.0159], ["S", "4a", 0.3695, 0.091, 0.115], ["S", "4a", 0.3732, 0.2614, 0.6337], ["S", "4a", 0.4058, 0.4154, 0.1351]], "relaxed_in": "SCAN", "starting_structure": "a measured one from the Crystallography Open Database", "before_relaxation": {"space_group": "Cc", "cell": {"a": 6.656, "b": 11.525, "c": 6.658, "beta": 109.51}, "sites": [["Cu", "4a", 0, 0.0832, 0], ["Cu", "4a", 0.0045, 0.2475, 0.4996], ["Sn", "4a", 0.007, 0.4147, 0.0023], ["S", "4a", 0.3563, 0.0905, 0.0967], ["S", "4a", 0.3751, 0.2679, 0.6327], ["S", "4a", 0.4043, 0.4104, 0.1094]]}}, "measured": ["Measured at an unlisted temperature: a = 6.656 Å, b = 11.525 Å, c = 6.658 Å and β = 109.51° (Kumar et al., Journal of Materials Chemistry A, 2021; COD 7246217). The relaxed volume is 1.0% smaller. In the measured cell, the relaxed fractional coordinates put every atom within 0.14 Å of its measured place."], "notes_on_the_results": {"notes": ["Relaxed Cu₂SnS₃: space group Cc, 12 atoms in the primitive cell, 19.86 Å³ per atom, 4.77 g/cm³", "Neighbours: Cu1 has 4 S (1 at 2.28, 2 at 2.29 and 1 at 2.31 Å) [CuS₄ tetrahedron, angles 103 to 115°]. Cu2 has 4 S (2 at 2.28, 1 at 2.29 and 1 at 2.32 Å) [CuS₄ tetrahedron, angles 107 to 114°]. Sn has 4 S (2 at 2.41, 1 at 2.51 and 1 at 2.52 Å) [SnS₄ tetrahedron, angles 103 to 115°]. S1 has 2 Cu at 2.31 and 2.32 Å and 2 Sn at 2.51 and 2.52 Å. S2 has 3 Cu (1 at 2.28 and 2 at 2.29 Å) and 1 Sn at 2.41 Å. S3 has 3 Cu (2 at 2.28 and 1 at 2.29 Å) and 1 Sn at 2.41 Å. The shortest Cu–Sn distance is 3.69 Å, Cu–Cu 3.78 Å and Sn–Sn 3.95 Å.", "Formation energy: −0.397 eV per atom, from fcc Cu (space group Fm-3m), grey Sn (space group Fd-3m) and orthorhombic S₈ (space group Fddd).", "Magnetism: no moments. No lower state came from starting with parallel spins.", "Band gap (SCAN): none, or under 0.05 eV, as the valence and conduction bands touch or nearly do. They are at most 0.03 eV apart, and the search goes no further. The density of states at the Fermi level, averaged over about 0.1 eV, is under 0.02 per eV per atom."]}, "run_times": {"this_calculation": ["VASP, SCAN single point, 2 runs (12 atoms, light settings): 11 min (3×3×3 k-mesh, spin-polarised) and 18 min (108 k-points) on 4 vCPUs.", "VASP, SCAN single point, 3 runs (12 atoms): from 7.3 min (128 k-points) to 24 min (6×6×6 k-mesh) on 16 vCPUs (AMD EPYC), summing to 45 min.", "The learned potential PET-OMat, finite-difference Hessian to precondition DFT's relaxation (12 atoms): 12 s on 4 vCPUs (AMD EPYC).", "VASP, SCAN relaxation (12 atoms, 84 k-points, 3 steps): 36 min on 16 vCPUs (AMD EPYC).", "VASP, SCAN single point with band energies (12 atoms, 192 k-points, bands at 661 k-points): 75 min on 16 vCPUs (AMD EPYC).", "Together these used 44 vCPU-hours."]}}